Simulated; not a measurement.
{"formula": "BaPtCl6", "space_group": "C2/c", "property": "point defect", "of": {"defect": "interstitial H"}, "method": {"name": "HSE06 supercell at one k-point, with the atoms held where r²SCAN+rVV10 left them after a search in PBEsol, and corrected for its size", "program": "VASP 6.6.1, with our DFT code for the band gap and the permittivities, and pydefect 0.10.1 for the correction", "known_error": "Hydrogen's levels were 0.09 eV from measured ones on average in eight semiconductors, though in wide gaps it came out deep where a shallow state is also seen."}, "notes": ["Charges from +1 to −1 were calculated, in a supercell of 48 atoms whose images lie 9.6 Å apart. There, at one mean-value k-point, away from Γ, VASP relaxed twelve defect structures with PBEsol, and then, with r²SCAN+rVV10, the best at each charge that the defect held. A relaxation stops, often at its first step in the second functional, once it is predicted to gain under 4 meV more in the first or 8 meV in the second, and that gain is counted. One that runs out of steps may have up to 50 meV left. The size correction (after Kumagai and Oba) uses a static permittivity of 5.9 to 6.4 by axis.", "Only its likeliest places were calculated, so a lower one may have been missed. Only the nearest neighbours are listed, so longer bonds may be left out.", "The remaining notes are on the crystal's structure and ground state.", "In our tests on compounds of Rh, Ir, Pd, Pt or Au with oxygen or a halogen, the gap in r²SCAN+rVV10 was typically 30 to 50% narrower than HSE06's, which may itself be too wide."], "caution": "Some of these results are doubtful; see the notes after them.", "values": {"host_band_gap_eV": 3.1, "stable_charges": [1, 0, -1], "transition_levels": [{"charges": "+1/0", "above_valence_band_eV": 2.16, "below_conduction_band_eV": 0.94}, {"charges": "0/-1", "above_valence_band_eV": 2.59, "below_conduction_band_eV": 0.51}]}, "structure": {"cell": {"a": 9.588, "b": 8.689, "c": 10.304, "beta": 91.22}, "sites": [["Ba", "4e", 0, 0.5278, 0.25], ["Pt", "4c", 0.25, 0.25, 0], ["Cl", "8f", 0.0179, 0.1943, 0.9463], ["Cl", "8f", 0.1977, 0.4883, 0.5032], ["Cl", "8f", 0.2023, 0.2273, 0.2206]], "relaxed_in": "r²SCAN+rVV10", "starting_structure": "a guess, made by putting other elements into another crystal's structure, and relaxing or resizing it with learned potentials"}, "ground_state": {"method": "r²SCAN+rVV10", "program": "our DFT code", "energy_above_hull_meV_per_atom": 0, "magnetic_order": "none"}, "notes_on_the_results": {"notes": ["VASP then ran HSE06 on three of the defect's structures and on the perfect cell, with the atoms held. Those are the states that were stable in r²SCAN or might become so, and the hybrid hasn't tested any other charge. The valence-band top is the perfect cell's highest level, moved by r²SCAN's step from its k-point to the true top, and the gap of 3.1 eV is HSE06's by our DFT code. These values leave out spin–orbit coupling, which narrows the ground state's gap by 0.04 eV.", "As the Fermi level rises through the gap, the defect's charge goes from +1 to 0, then −1. (+1/0) lies 2.16 eV above the valence-band top and 0.94 eV below the conduction-band bottom. (0/−1) lies 2.59 eV above the valence-band top and 0.51 eV below the conduction-band bottom.", "Counting from the valence-band top, the study from r²SCAN+rVV10's energies, in the same gap, has (+1/0) at 2.19 eV; (0/−1) at 2.51 eV.", "At a charge of +1, it has 2 Cl at 1.57 Å. At a charge of 0, with one unpaired electron and 60% of the atoms' spin on one Pt, it has 1 Cl at 1.35 Å. At a charge of −1, it has 1 Cl at 1.52 Å and 1 Pt at 1.67 Å, and 2 Cl atoms have moved 0.7 to 0.8 Å away from it.", "In the study in r²SCAN, the last electron at a charge of −1 is bound hardly more deeply, if at all, than one that traps itself in the perfect crystal, which gains 0.52 eV with its self-interaction avoided. So it may belong or pass to the host, and that charge may not be stable. In such a compound of Pt, HSE06's gap may be too wide as well as too narrow, and the levels' depths err with it.", "The remaining notes are on the crystal's structure and ground state.", "An estimate puts this formula's other structure higher. It rests on a stored DFT result in our DFT code's r²SCAN+D3, shifted by a fit to the scale of our DFT code's r²SCAN+rVV10. Only the shift depends on a structure that a learned potential relaxed."]}, "run_times": {"this_property": ["Our DFT code, r²SCAN single point (16 atoms, 24 k-points): 9 s on 4 vCPUs (Intel Xeon).", "Our DFT code, r²SCAN single point (16 atoms, 96 k-points): 14 s on 16 vCPUs (Intel Xeon).", "Our DFT code, r²SCAN single point with band energies (16 atoms, 24 k-points, bands at 42 k-points): 14 s on 16 vCPUs (Intel Xeon).", "Our DFT code, r²SCAN single point with band energies, 2 runs (16 atoms): 16 s (24 k-points, bands at 5 k-points) and 18 s (48 k-points, bands at 4 k-points) on 4 vCPUs (Intel Xeon).", "Our DFT code, HSE06 single point with band energies (16 atoms, 30 k-points, bands at 1 k-point): 2.7 min on 16 vCPUs (Intel Xeon).", "Our DFT code, r²SCAN DFPT Γ-point phonons, permittivity and Born charges with their ground state (16 atoms, 36 k-points, further k-points of its own for the field's response): 1.7 min on 16 vCPUs (Intel Xeon).", "pydefect, finite-size charge corrections, 14 runs: 2 to 3 s each on 4 vCPUs (AMD EPYC), summing to 35 s.", "Its runs, timed or not, include those on the perfect crystal, and the semilocal search for the defect's structures."]}}